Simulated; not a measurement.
{"formula": "AgZnInTe3", "space_group": "Cm", "property": "point defect", "of": {"defect": "F on Te's site", "site": ["Te", "2a", 0.4945, 0, 0.2489]}, "method": {"name": "r²SCAN+rVV10 supercell at one k-point, searched from several starting structures in PBEsol, corrected for its size, and set against HSE06's band edges", "program": "VASP 6.6.1, with our DFT code for the band edges and the permittivity, and pydefect 0.10.1 for the correction", "known_error": "Twenty donors' levels were 0.15 eV from measured ones on average, but the seven deeper than 0.1 eV were 0.4 off and the worst 1.4; formation energies were 0.5 eV off for Schottky and Frenkel pairs, nearly all in halides, and a like calculation of neutral oxygen vacancies was 0.8 eV off."}, "notes": ["Charges from +1 to −1 were calculated, in a supercell of 48 atoms whose images lie 10.9 Å apart. There, at one mean-value k-point, away from Γ, VASP relaxed 13 defect structures with PBEsol, and then, with r²SCAN+rVV10, the best at each charge that the defect held. A relaxation stops, often at its first step in the second functional, once it is predicted to gain under 4 meV more in the first or 8 meV in the second, and that gain is counted. One that runs out of steps may have up to 50 meV left. The size correction (after Kumagai and Oba) uses a static permittivity of 11.3 to 12.0 by axis. Of three sites it is on the one that is lowest at a charge of +1, by 0.14 and 0.17 eV in PBEsol. Its other charges were started only there, and on another site its levels may differ.", "F₂ is taken as no richer than at 1000 K and 1 bar, and all else is at 0 K.", "Only the nearest neighbours are listed, so longer bonds may be left out.", "The remaining notes are on the crystal's structure and ground state.", "r²SCAN+rVV10 puts Cu's and Ag's filled d levels too high, so such a compound's gap is typically 0.6 to 1.1 eV too narrow, and can close.", "With spin–orbit coupling a gap in r²SCAN+rVV10 is usually too narrow, so it needn't be nearer the real one than the gap without."], "structure": {"cell": {"a": 14.823, "b": 4.45, "c": 6.367, "beta": 115.52}, "sites": [["Ag", "2a", 0, 0, 0], ["Zn", "2a", 0.3389, 0, 0.3382], ["In", "2a", 0.6688, 0, 0.6552], ["Te", "2a", 0.1746, 0, 0.9364], ["Te", "2a", 0.4945, 0, 0.2489], ["Te", "2a", 0.8377, 0, 0.5656]], "relaxed_in": "r²SCAN+rVV10", "starting_structure": "a calculated one, made by putting other elements into a structure from the Materials Project or the Crystallography Open Database and relaxing it with the learned potential PET-OMat"}, "values": {"host_band_gap_eV": 1.02, "stable_charges": [1, -1], "transition_levels": [{"charges": "+1/-1", "above_valence_band_eV": 0.52, "below_conduction_band_eV": 0.5}], "formation_energy_with_fermi_level_at_valence_band_top_eV": {"+1": 1.18, "0": 1.93, "-1": 2.22}, "formation_energy_with_fermi_level_in_mid_gap_eV": 1.69, "growth_for_these_energies": {"favours_the_defect": "most", "chemical_potentials_from_elements_at_0_K_eV": {"F": -3.58, "Te": -0.36}, "in_equilibrium_with": ["the phases into which the crystal would decompose, in its place", "elemental Ag", "solid ZnTe from the Materials Project", "solid AgInTe₂ from the Materials Project", "solid InF₃ from the Materials Project", "solid ZnIn₂Te₄ from the Materials Project"]}, "capture_of_a_carrier": {"charge_before": 0, "captures": "electron", "zero_phonon_line_eV": 0.73, "relaxation_energy_eV": 0.91, "mean_phonon_energy_meV": 18, "huang_rhys_factor": null, "classical_barrier_to_nonradiative_capture_eV": 0.01, "emission_peak_if_radiative_eV": null, "emission_width_at_300_K_eV": null}}, "ground_state": {"method": "r²SCAN+rVV10", "program": "our DFT code", "energy_above_hull_meV_per_atom": 14, "magnetic_order": "none"}, "notes_on_the_results": {"notes": ["Aligned by the mean electrostatic potential, HSE06's valence-band top lies 0.27 eV below r²SCAN+rVV10's, and its conduction-band bottom 0.19 eV above r²SCAN+rVV10's, whose gap is 0.56 eV with the supercell's settings. These values leave out spin–orbit coupling, which narrows the ground state's gap by 0.12 eV. Unless it is said below, a deep level stays put while those edges move, so its depth changes by that edge's shift.", "The level (+1/−1) takes more than one electron at once (negative U), and there the charge 0 lies 0.23 eV higher.", "At a charge of +1, it has 1 Zn at 2.03 Å and 1 In at 2.16 Å, where Te had 1 Zn at 2.60 Å, 2 Ag at 2.75 Å and 1 In at 2.76 Å (of which 2 Ag are now 4.04 Å away), and lies 1.1 Å off the site. At a charge of −1, it has 1 Zn at 1.92 Å, 1 In at 2.63 Å and 2 Ag at 2.69 Å, where Te had 1 Zn at 2.60 Å, 2 Ag at 2.75 Å and 1 In at 2.76 Å, and lies 1.0 Å off the site, and one In atom has moved 1.2 Å towards the defect's site.", "These energies put the crystal 14 meV per atom above its competing phases of other formulas, which is within the functional's error, so it is taken as level with them, which narrows the chemical potentials' range or fixes them.", "At a charge of 0 the defect can capture an electron from the conduction-band bottom, which frees 0.73 eV. The atoms then move, by 15.7 amu^½ Å in mass-weighted distance, and give 0.91 eV to phonons, which is more than that, so it gives off no light. Of that relaxation, 0.07 eV is the correction for the cell's size, mostly for the ions' polarisation beyond it. The motion and its forces are only those within the cell. By the forces that set off that motion, the phonons' mean energy is 18 meV, and so the Huang–Rhys factor is 52. The two states' parabolas cross 0.01 eV up, which is the classical barrier to capture without light. Any error in HSE06's gap passes into these energies. This capture is at the level (0/−1), 0.29 eV above the valence-band top and 0.73 eV below the conduction-band bottom. That isn't among the levels above, since the state at a charge of 0 misses being stable by 0.23 eV where it comes nearest. In that state, with one unpaired electron and 58% of the atoms' spin on one In and one Te, it has 1 Zn at 1.93 Å and 1 In at 2.27 Å, where Te had 1 Zn at 2.60 Å, 2 Ag at 2.75 Å and 1 In at 2.76 Å (of which 2 Ag are now 3.74 Å away), and lies 0.9 Å off the site. Stiff modes rule the phonons' mean energy, and far softer ones the atoms' motion, so that Huang–Rhys factor can't be trusted. In our tests in GaN, this method's emission peaks were 0.15 to 0.9 eV too low."]}, "run_times": {"this_property": ["Our DFT code, r²SCAN single point, 2 runs (6 atoms): 9 s (48 k-points) and 20 s (192 k-points) on 4 vCPUs (AMD EPYC).", "Our DFT code, r²SCAN single point with band energies (6 atoms, 135 k-points, bands at 164 k-points): 15 s on 16 vCPUs (AMD EPYC).", "Our DFT code, r²SCAN single point with band energies, 2 runs (6 atoms, 135 k-points): 21 s (bands at 16 k-points) and 30 s (bands at 4 k-points) on 4 vCPUs (AMD EPYC).", "Our DFT code, HSE06 single point with band energies (6 atoms, 72 k-points, bands at 1 k-point): 72 s on 16 vCPUs (AMD EPYC).", "Our DFT code, HSE06 single point (6 atoms, 72 k-points): 63 s on 16 vCPUs (AMD EPYC).", "Our DFT code, r²SCAN DFPT Γ-point phonons, permittivity and Born charges with their ground state (6 atoms, 192 k-points, further k-points of its own for the field's response): 1.7 min on 16 vCPUs (AMD EPYC).", "pydefect, finite-size charge corrections, 18 runs: 2 to 3 s each on 4 vCPUs (AMD EPYC), summing to 41 s.", "Its runs, timed or not, include those on the perfect crystal, and any on an element, but not those behind its hull of competing phases."]}}